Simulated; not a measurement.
{"formula": "Hf2CoRhAs2", "space_group": "Pm", "property": "refractive index and optical absorption", "method": {"name": "r²SCAN by independent particles, moved to HSE06's gap, without excitons, local fields, phonons or spin–orbit coupling", "program": "dft", "known_error": "In our tests on 54 crystals with direct gaps over 1.2 eV, it missed the refractive index measured below the gap by 3% on average, while Abbe numbers were about a quarter too high, and absorption near the edge was often only half the measured."}, "notes": ["The onsets share the error of HSE06's gap. In our tests on eight compounds of Cr, Fe, Co or Ni without moments, HSE06's gap was always wider than the measured one, by 0.5 to 2.3 eV, about as much as it lay above plain r²SCAN's.", "The remaining notes are on the crystal's structure and ground state.", "r²SCAN puts the magnetic metals Cr, Fe and Co too low in energy beside many of their compounds, so one that has been made can seem unstable, most of all where that element is among its competing phases."], "caution": "Some of these results are doubtful; see the notes after them.", "structure": {"cell": {"a": 7.255, "b": 4.17, "c": 13.868, "beta": 99.71}, "sites": [["Hf", "1a", 0, 0, 0], ["Hf", "1a", 0.2408, 0, 0.7483], ["Hf", "1a", 0.4885, 0, 0.4874], ["Hf", "1a", 0.7522, 0, 0.2482], ["Hf", "1b", 0.2362, 0.5, 0.246], ["Hf", "1b", 0.4806, 0.5, 0.9935], ["Hf", "1b", 0.7388, 0.5, 0.7443], ["Hf", "1b", 0.9896, 0.5, 0.4877], ["Co", "1a", 0.0569, 0, 0.1851], ["Co", "1a", 0.3006, 0, 0.9333], ["Co", "1a", 0.8046, 0, 0.4294], ["Co", "1b", 0.3015, 0.5, 0.428], ["Rh", "1a", 0.5504, 0, 0.6793], ["Rh", "1b", 0.0521, 0.5, 0.6806], ["Rh", "1b", 0.5553, 0.5, 0.1835], ["Rh", "1b", 0.8038, 0.5, 0.9344], ["As", "1a", 0.1182, 0, 0.3686], ["As", "1a", 0.3583, 0, 0.1186], ["As", "1a", 0.6056, 0, 0.8722], ["As", "1a", 0.8625, 0, 0.6102], ["As", "1b", 0.1228, 0.5, 0.8729], ["As", "1b", 0.3608, 0.5, 0.6095], ["As", "1b", 0.6179, 0.5, 0.3729], ["As", "1b", 0.8776, 0.5, 0.1249]], "relaxed_in": "r²SCAN", "starting_structure": "a calculated one from the Open Quantum Materials Database"}, "values": {"refractive_index_at_long_wavelengths": 3.9, "electronic_permittivity": 15.2, "refractive_index_at_589_nm": 4.7, "refractive_index_at_589_nm_by_polarisation": {"along b": 4.67, "along a": 4.68, "perpendicular to the ab plane": 4.75}, "birefringence_at_long_wavelengths": 0.018, "birefringence_at_589_nm": 0.077, "abbe_number": null, "onset_of_direct_absorption_at_1_per_μm_eV": 1.55, "onset_above_band_gap_eV": 0.2, "onset_of_direct_absorption_at_10_per_μm_eV": 2.23, "direct_absorption_at_589_nm_per_μm": 8.2, "efficiency_of_an_ideal_solar_cell_0.5_μm_thick_by_direct_absorption_percent": 26.1}, "ground_state": {"method": "r²SCAN", "program": "dft", "energy_above_hull_meV_per_atom": 16, "magnetic_order": "none"}, "notes_on_the_results": {"notes": ["Every transition is moved up by 0.31 eV, which makes the least direct gap 1.51 eV, as in HSE06. The band gap in HSE06 is 1.34 eV, and without phonons nothing is absorbed between the two.", "The transition across r²SCAN's least direct gap, at Γ, is weak: its Kane energy 2|p|²/m is 0.55 eV, as a mean over polarisations. Several states lie at each end, and the Kane energy is summed over those at one end. The first transition at that point whose mean Kane energy is 1 eV or more lies 0.70 eV higher.", "Some polarisation reaches 1 per μm at 1.52 eV, and at 1.66 eV all of them do, a spread of 0.14 eV. The first polarisation lies along b and the last perpendicular to the ab plane, 90° apart.", "Up to 9 eV, the mean ε₂, smoothed by 0.1 eV, has peaks of 22 at 3.1 eV and 21 at 4.0 eV.", "Light of 589 nm lies above the direct gap, so the index there is the real part of a complex one, which we haven't tested and which can change fast with the wavelength. The mean index rises by 0.5442 from 656 to 486 nm, for an Abbe number of 6.8, which doesn't count, since the crystal absorbs at or near those wavelengths.", "Sunlight (AM1.5G) offers 34.9 mA/cm² above the band gap of 1.34 eV, of which a film 500 nm thick on a mirror, with no reflection at its front, absorbs 27.2 by direct transitions. With only the radiative loss of a perfect absorber with that gap, a film's efficiency would be 26.1%.", "The remaining notes are on the crystal's structure and ground state.", "At its size, the gap in r²SCAN is typically 20 to 40% too narrow, by our tests, and can be under half the real one."]}, "run_times": {"this_property": ["HSE06 single point with band energies (24 atoms, 40 k-points, bands at 6 k-points): 2.6 min on 32 vCPUs (Intel Xeon).", "r²SCAN single point with independent-particle optics (24 atoms, 40 k-points, 395 bands, k·p interpolation between the k-points): 15 min on 4 vCPUs (Intel Xeon).", "r²SCAN single point with independent-particle optics (24 atoms, 40 k-points, 1 k-point for the optics, 113 empty bands): 6.1 min on 4 vCPUs (Intel Xeon).", "Together these used 2.8 vCPU-hours."]}}